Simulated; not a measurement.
{"formula": "TiTe2", "space_group": "R-3m", "property": "band gap", "method": {"name": "HSE06, without phonons or spin–orbit coupling, but for the values that name the coupling", "program": "dft", "known_error": "In our tests HSE06 closed several narrow gaps, of up to 0.3 eV, and an optical one of 0.75 eV. A zero can also be false where the real crystal has a lower symmetry."}, "notes": ["The calculation keeps the crystal's symmetry, so it could miss a gap that needs orbitals or charges to order, or atoms to pair."], "caution": "The crystal's structure or ground state is in some doubt; see the notes after the results.", "values": {"band_gap_eV": 0.0, "band_gap_with_spin_orbit_eV": 0.0}, "measured": ["Measured on TiTe2 (P-3m1): band gap 0 eV (metallic, no gap)."], "structure": {"cell": {"a": 3.766, "c": 20.709}, "sites": [["Ti", "3a", 0, 0, 0], ["Te", "6c", 0, 0, 0.2507]], "relaxed_in": "r²SCAN+rVV10", "starting_structure": "a calculated one from the Alexandria database"}, "ground_state": {"method": "r²SCAN+rVV10", "program": "dft", "energy_above_hull_meV_per_atom": 12, "band_gap_eV": 0.0, "band_gap_with_spin_orbit_eV": 0.0, "magnetic_order": "none"}, "notes_on_the_results": {"notes": ["When HSE06 is made self-consistent with spin–orbit coupling, there is still no gap.", "The remaining notes are on the crystal's structure and ground state.", "The crystal's relaxation began in space group C2/m with 3 atoms in the primitive cell, and ended within 0.03 Å of the higher symmetry of space group R-3m.", "The crystal lies 12 meV per atom above another structure of this formula, in space group P-3m1."]}, "run_times": {"this_property": ["HSE06 single point with band energies (3 atoms, 196 k-points, bands at 4 k-points): 41 s on 16 vCPUs (AMD EPYC).", "HSE06 single point (3 atoms, 196 k-points): 28 s on 16 vCPUs (AMD EPYC).", "r²SCAN+SOC single point with band energies (3 atoms, 324 k-points, with a search for the band edges over many further k-points): 7 s on 16 vCPUs (AMD EPYC).", "HSE06+SOC single point with band energies (3 atoms, 196 k-points, bands at 2 k-points): 2.1 min on 16 vCPUs (AMD EPYC).", "r²SCAN single point (3 atoms, 108 k-points): 4 s on 4 vCPUs (AMD EPYC).", "r²SCAN single point (3 atoms, 2,592 k-points): 9 s on 16 vCPUs (AMD EPYC).", "r²SCAN single point with band energies (3 atoms, 540 k-points, bands at 649 k-points): 18 s on 4 vCPUs (AMD EPYC).", "Together these used 58 vCPU-minutes."]}}